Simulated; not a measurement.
{"formula": "BiMnWO6", "space_group": "Cc", "property": "band gap and magnetic moments under pressure", "method": {"name": "r²SCAN+U (U = 1.7 eV on Mn and 3 eV on W), from cells of slightly less and more volume with the shape and atoms relaxed, at 0 K", "program": "dft", "known_error": "In our tests of r²SCAN on nine mostly stiff crystals without moments, the gap's dE/d ln V was on average 1.0 eV from the measured one and its dE/dP 7 meV per GPa, though a soft crystal's error per GPa can be many times that, and those tests say nothing of a magnet's slopes."}, "notes": ["The slopes leave out spin–orbit coupling, which can change them.", "The remaining notes are on the crystal's structure and ground state.", "In our tests on oxides, the gap in r²SCAN with a U missed measured ones by 0.5 eV on average, and was about as often too wide as too narrow.", "r²SCAN+U can choose the wrong magnetic order, or give one to a crystal that really has none.", "With a U, an order of the d orbitals can distort a crystal far more than it really does."], "caution": "The crystal's structure or ground state is in some doubt; see the notes after the results.", "values": {"gap_slope_with_pressure_meV_per_GPa": -38.1, "gap_slope_with_log_volume_eV": 2.7, "least_direct_gap_slope_with_log_volume_eV": 2.15, "log_moment_slope_with_log_volume": 0.08, "hydrostatic_bulk_modulus_GPa": 70.8}, "structure": {"cell": {"a": 5.125, "b": 9.182, "c": 9.994, "beta": 91.13}, "sites": [["Bi", "4a", 0, 0.0062, 0], ["Mn", "4a", 0.0066, 0.3346, 0.2725], ["W", "4a", 0.0079, 0.336, 0.7559], ["O", "4a", 0.1242, 0.4787, 0.6452], ["O", "4a", 0.1843, 0.186, 0.6688], ["O", "4a", 0.1847, 0.1939, 0.1653], ["O", "4a", 0.2948, 0.3322, 0.883], ["O", "4a", 0.3233, 0.3172, 0.3754], ["O", "4a", 0.363, 0.0024, 0.3646]], "relaxed_in": "r²SCAN+U (U = 1.7 eV on Mn and 3 eV on W)", "starting_structure": "a calculated one from the Alexandria database"}, "ground_state": {"method": "r²SCAN+U", "program": "dft", "energy_above_hull_meV_per_atom": 47, "band_gap_eV": 1.49, "band_gap_with_spin_orbit_eV": 1.42, "magnetic_order": "ferromagnetic", "kind_of_order_is_decided_in_this_method": false}, "notes_on_the_results": {"notes": ["With 2% less and more volume (steps of 0.02 in ln V), and the shape and atoms relaxed, in the same magnetic order, the pressure changes by +1.60 and −1.24 GPa, which is a bulk modulus of 70.8 GPa. Each 1% of volume changes a by 0.07%, b by 0.20% and c by 0.72%, and the angles too.", "The r²SCAN+U gap changes by −57 meV when squeezed and by +51 meV when stretched, so dE/d ln V is 2.70 eV and dE/dP is −38.1 meV per GPa.", "The least direct gap changes by −42 meV when squeezed and by +45 meV when stretched, so its dE/d ln V is 2.15 eV and its dE/dP is −30.4 meV per GPa.", "The integral of the spin density's size, which is 0.48 μB per atom, changes by −0.16% when squeezed and by +0.14% when stretched, so d ln m/d ln V is 0.08. The net moment doesn't change.", "The remaining notes are on the crystal's structure and ground state.", "The crystal's relaxation began in space group P-31c with 18 atoms in the primitive cell, and didn't keep that symmetry.", "The magnetic order is undecided, since the lowest states are too close to rank with confidence.", "The gap depends on the order: in r²SCAN+U and on the same k-points, another state, with opposed spins and no net moment, has a gap that is 0.14 eV wider."]}, "run_times": {"this_property": ["r²SCAN+U relaxation in a fixed cell, 7 runs (18 atoms, 160 k-points, spin-polarised): from 60 s (4 steps) to 2.2 min (7 steps) on 16 vCPUs (AMD EPYC), summing to 12 min.", "r²SCAN+U single point with band energies, 3 runs (18 atoms, 160 k-points, spin-polarised): from 31 s (bands at 61 k-points) to 35 s (bands at 60 k-points) on 16 vCPUs (AMD EPYC), summing to 97 s.", "Together these used 3.6 vCPU-hours."]}}